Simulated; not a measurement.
{"series": "insertion in a surface bond, as the crystal changes (reaction: GaH(g) + NH₂* → NH(GaH₂)*; face: (0001); cover of the other sites: H; other atom's group: H)", "what_changes": "the crystal", "about": "These values are gathered from the members' own records, and the series may have further members that aren't given here. A pair of members is compared in the methods that have both. The methods disagree on it if two put it in opposite orders, each by more than any stated margin, and it's otherwise too close to tell if one is within that margin. Signs are counted likewise. A percentage is null where the mean size is within the margin. Agreement between methods doesn't show that they're right.", "quantities": [{"quantity": "the barrier from the lowest earlier minimum on the surface to the saddle, in eV"}, {"quantity": "the largest rise on the whole way from the reactants to the products, any desorption included, in eV"}, {"quantity": "the saddle's energy from the gas, in eV"}, {"quantity": "the adsorption energy, in eV", "methods_and_checks": ["Plane-wave PAW DFT on slabs in the DFT code, with no zero-point terms. A learned potential proposed the structures, r²SCAN+rVV10 converged them, and any other method is a single point on those. This sort of step hasn't been checked against measurements. Where 17 of our saddles' energies from the gas were set against experiments, mostly for small molecules on silicon and metals, r²SCAN+rVV10 was off by 0.38 eV on average (70% of their mean size), and too low in 16. On the same structures the error was 0.30 eV (55%) in rev-vdW-DF2, 0.28 eV (51%) in RPBE. RPBE has no dispersion term, so can put a state that dispersion binds, as it does a large adsorbed molecule, far too high. The methods' agreement is therefore also counted without it."], "members": [{"member": "AlN, at a surface Al atom, with one top atom in four uncovered", "note": "Its own record lists a doubt.", "r²SCAN+rVV10": -2.82, "HSE06-D3(BJ)": -2.84, "rev-vdW-DF2": -2.4, "RPBE": -1.98, "ωB97M-V": -2.48}, {"member": "GaN, at a surface Ga atom, with one top atom in four uncovered", "note": "Its own record lists a doubt. In its adsorbed state a bond of the surface's own has already changed.", "r²SCAN+rVV10": -3.13, "HSE06-D3(BJ)": -3.11, "rev-vdW-DF2": -2.64, "RPBE": -2.17, "ωB97M-V": -2.84}, {"member": "InN, at a surface In atom, with one top atom in four uncovered", "note": "Its own record lists a doubt. In its adsorbed state a bond of the surface's own has already changed.", "r²SCAN+rVV10": -3.02, "HSE06-D3(BJ)": -3.01, "rev-vdW-DF2": -2.55, "RPBE": -2.13}], "agreement": {"margin": 0.03, "all methods but RPBE": {"on_each_member's_sign": {"agree": 3, "disagree": 0}, "on_each_pair's_order": {"agree": 3, "disagree": 0}}, "all methods": {"on_each_member's_sign": {"agree": 3, "disagree": 0}, "on_each_pair's_order": {"agree": 3, "disagree": 0}}, "HSE06-D3(BJ) against r²SCAN+rVV10": {"on_each_member's_sign": {"agree": 3, "disagree": 0}, "on_each_pair's_order": {"agree": 3, "disagree": 0}, "mean_difference": 0.00333, "mean_absolute_difference_as_percent_of_the_mean_size": 0.6, "mean_absolute_difference_in_changes_between_members_as_percent_of_their_mean_size": 12.9}, "rev-vdW-DF2 against r²SCAN+rVV10": {"on_each_member's_sign": {"agree": 3, "disagree": 0}, "on_each_pair's_order": {"agree": 3, "disagree": 0}, "mean_difference": 0.46, "mean_absolute_difference_as_percent_of_the_mean_size": 15.4, "mean_absolute_difference_in_changes_between_members_as_percent_of_their_mean_size": 22.6}, "ωB97M-V against r²SCAN+rVV10": {"on_each_member's_sign": {"agree": 2, "disagree": 0}, "on_each_pair's_order": {"agree": 1, "disagree": 0}, "mean_difference": 0.315, "mean_absolute_difference_as_percent_of_the_mean_size": 10.6, "mean_absolute_difference_in_changes_between_members_as_percent_of_their_mean_size": 16.1}, "RPBE against r²SCAN+rVV10": {"on_each_member's_sign": {"agree": 3, "disagree": 0}, "on_each_pair's_order": {"agree": 3, "disagree": 0}, "mean_difference": 0.897, "mean_absolute_difference_as_percent_of_the_mean_size": 30.0, "mean_absolute_difference_in_changes_between_members_as_percent_of_their_mean_size": 38.7}}}, {"quantity": "the reaction energy, in eV", "methods_and_checks": ["Plane-wave PAW DFT on slabs in the DFT code, with no zero-point terms. A learned potential proposed the structures, r²SCAN+rVV10 converged them, and any other method is a single point on those. This sort of step hasn't been checked against measurements. Where 17 of our saddles' energies from the gas were set against experiments, mostly for small molecules on silicon and metals, r²SCAN+rVV10 was off by 0.38 eV on average (70% of their mean size), and too low in 16. On the same structures the error was 0.30 eV (55%) in rev-vdW-DF2, 0.28 eV (51%) in RPBE. RPBE has no dispersion term, so can put a state that dispersion binds, as it does a large adsorbed molecule, far too high. The methods' agreement is therefore also counted without it."], "members": [{"member": "AlN, at a surface Al atom, with one top atom in four uncovered", "note": "Its own record lists a doubt.", "r²SCAN+rVV10": -2.29, "HSE06-D3(BJ)": -2.19, "rev-vdW-DF2": -1.79, "RPBE": -1.34, "ωB97M-V": -1.93}, {"member": "GaN, at a surface Ga atom, with one top atom in four uncovered", "note": "Its own record lists a doubt.", "r²SCAN+rVV10": -2.27, "HSE06-D3(BJ)": -2.17, "rev-vdW-DF2": -1.71, "RPBE": -1.25, "ωB97M-V": -1.9}, {"member": "InN, at a surface In atom, with one top atom in four uncovered", "note": "Its own record lists a doubt.", "r²SCAN+rVV10": -1.86, "HSE06-D3(BJ)": -1.77, "rev-vdW-DF2": -1.37, "RPBE": -0.98}], "agreement": {"margin": 0.03, "all methods but RPBE": {"on_each_member's_sign": {"agree": 3, "disagree": 0}, "on_each_pair's_order": {"agree": 2, "disagree": 0, "too_close_to_tell": 1}}, "all methods": {"on_each_member's_sign": {"agree": 3, "disagree": 0}, "on_each_pair's_order": {"agree": 2, "disagree": 0, "too_close_to_tell": 1}}, "HSE06-D3(BJ) against r²SCAN+rVV10": {"on_each_member's_sign": {"agree": 3, "disagree": 0}, "on_each_pair's_order": {"agree": 2, "disagree": 0, "too_close_to_tell": 1}, "mean_difference": 0.0967, "mean_absolute_difference_as_percent_of_the_mean_size": 4.5, "mean_absolute_difference_in_changes_between_members_as_percent_of_their_mean_size": 2.3}, "rev-vdW-DF2 against r²SCAN+rVV10": {"on_each_member's_sign": {"agree": 3, "disagree": 0}, "on_each_pair's_order": {"agree": 2, "disagree": 0, "too_close_to_tell": 1}, "mean_difference": 0.517, "mean_absolute_difference_as_percent_of_the_mean_size": 24.1, "mean_absolute_difference_in_changes_between_members_as_percent_of_their_mean_size": 16.3}, "ωB97M-V against r²SCAN+rVV10": {"on_each_member's_sign": {"agree": 2, "disagree": 0}, "on_each_pair's_order": {"agree": 0, "disagree": 0, "too_close_to_tell": 1}, "mean_difference": 0.365, "mean_absolute_difference_as_percent_of_the_mean_size": 16.0, "mean_absolute_difference_in_changes_between_members_as_percent_of_their_mean_size": null}, "RPBE against r²SCAN+rVV10": {"on_each_member's_sign": {"agree": 3, "disagree": 0}, "on_each_pair's_order": {"agree": 2, "disagree": 0, "too_close_to_tell": 1}, "mean_difference": 0.95, "mean_absolute_difference_as_percent_of_the_mean_size": 44.4, "mean_absolute_difference_in_changes_between_members_as_percent_of_their_mean_size": 32.6}}}]}